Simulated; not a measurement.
{"formula": "RbPr(CO3)2", "space_group": "C2/c", "property": "relaxed structure and formation energy", "method": {"name": "r²SCAN", "program": "our DFT code", "known_error": "On compounds of trivalent lanthanides with 4f in the core in our tests, it missed measured volumes by 1.5% and five formation enthalpies by 0.1 eV per atom on average. Its competing phases and elements may have used any of our builds. Put on one zero, their energies agreed within 0.13 meV per atom in nine of ten, but about one magnetic run in fifty ended in another state."}, "notes": ["A learned potential took the relaxation's first steps, and DFT finished it. No distortion of lower symmetry was looked for, except any that an order of spins or orbitals brings, so the crystal may be unstable against one.", "The hull is built from a list of measured and predicted phases of these elements, in the same method. Most of those were relaxed by a learned potential and then loosely by DFT, which in a few left the potential's cell as it was.", "A label such as O1 counts that element's sites, in the structure's order.", "Our list of phases has no other structure of this formula, so none was compared.", "Pr is calculated as trivalent, with its 4f electrons held in the core, so their moment and levels are left out. Its PAW file is pslibrary's, regenerated with an added f projector that was set by agreement with VASP.", "Holding 4f in the core leaves false steps in formation energy from one lanthanide to the next. In our tests against measurement, and relative to La₂O₃, the sesquioxides in plain r²SCAN are bound too weakly by 0.4 eV for each Pr, 0.25 for Nd and 0.1 for Sm, and too strongly by up to 0.1 for Tb to Er and 0.2 for Tm. Gd's and Lu's, with 4f in the valence, are 0.15 and 0.2 too weak on that scale. The steps are smaller in alloys. The energy above the hull mostly cancels these steps. A frozen 4f shell overstates the lanthanides' contraction. In our r²SCAN tests against measured cells, insulators' volumes were typically 2% too large with Pr or Nd and 1 to 2% too small with Dy to Tm, against 0.5% too large with Y, La or Lu. Pr's filled 4f level can really lie above the anions' bands, and narrow the gap greatly. Pr₂O₃'s measured optical gap is 3.9 eV (quoted by Boust et al., arXiv:2110.00400), while in our test HSE06 gave 5.3 with Pr's 4f shell frozen.", "The gap in r²SCAN is usually too narrow, unless a real 4f level lies inside it."], "values": {"formation_energy_eV_per_atom": -2.281, "energy_above_hull_meV_per_atom": 0, "band_gap_eV": 4.73, "gap_is_direct": true, "least_direct_gap_eV": 4.73, "density_g_per_cm3": 3.91, "volume_Å3_per_atom": 14.72, "magnetic_order_without_4f_moments": "none", "dimensions_of_bonding": 3, "is_polar": false, "nearest_neighbours_Å": {"C–O": 1.27, "Pr–O": 2.41, "Rb–O": 2.9}, "neighbours": {"Rb": "10 O at 2.90 to 3.32 Å [2 more O at 3.72 Å]", "Pr": "8 O at 2.41 to 2.60 Å", "C": "3 O (1 at 1.27, 1 at 1.28 and 1 at 1.31 Å)", "O1": "1 C at 1.31 Å, 2 Pr at 2.46 and 2.60 Å and 1 Rb at 2.99 Å", "O2": "1 C at 1.27 Å, 1 Pr at 2.41 Å and 2 Rb at 3.24 and 3.32 Å", "O3": "1 C at 1.28 Å, 1 Pr at 2.49 Å and 2 Rb at 2.90 and 2.95 Å"}, "shortest_distances_of_other_pairs_Å": {"Rb–C": 3.26}, "lowest_mixture_of_other_formulas": [{"formula": "Pr2(CO3)3", "space_group": "I2_13", "share_of_atoms": 0.7, "formation_energy_eV_per_atom": -2.413, "structure_is_by_analogy": true}, {"formula": "Rb2CO3", "space_group": "P2_1/c", "share_of_atoms": 0.3, "formation_energy_eV_per_atom": -1.885, "structure_is_from": "the Materials Project"}], "energy_above_that_mixture_meV_per_atom": -26}, "structure": {"cell": {"a": 8.898, "b": 9.816, "c": 7.251, "beta": 111.58}, "sites": [["Rb", "4e", 0, 0.1215, 0.25], ["Pr", "4e", 0, 0.6016, 0.25], ["C", "8f", 0.2305, 0.3815, 0.2595], ["O", "8f", 0.0904, 0.3851, 0.1133], ["O", "8f", 0.174, 0.2183, 0.7198], ["O", "8f", 0.2357, 0.0188, 0.6177]], "relaxed_in": "r²SCAN", "before_relaxation": {"source": "a calculated one from the Alexandria database", "space_group": "C2/c", "cell": {"a": 8.944, "b": 9.912, "c": 7.397, "beta": 111.51}, "sites": [["Rb", "4e", 0, 0.1189, 0.25], ["Pr", "4e", 0, 0.5979, 0.25], ["C", "8f", 0.2294, 0.3778, 0.2523], ["O", "8f", 0.0887, 0.3849, 0.1076], ["O", "8f", 0.1768, 0.2229, 0.7306], ["O", "8f", 0.2356, 0.0242, 0.623]]}}, "notes_on_the_results": {"notes": ["Through its 8 O, Pr shares edges with 2 Pr and 2 C, and corners with 4 C. Through its 3 O, C shares an edge with 1 Pr, and corners with 2 Pr. That count leaves out Rb.", "The formation energy is relative to bcc Rb, double hcp Pr, graphite and O₂ molecules.", "The relaxed crystal is itself among the listed phases, one built by analogy with a form of RbSmC₂O₆.", "No moments survive from a start with parallel spins.", "The band gap is direct, at the zone-boundary point k = (0, 1, 0). Here k is in the reciprocal axes of the conventional cell."]}, "run_times": {"relaxation_and_ground_state": ["The learned potential PET-OMat, first guess at the structure, which DFT may not use (20 atoms): 8 s on 4 vCPUs (Intel Xeon).", "Our DFT code, r²SCAN single point (20 atoms, 36 k-points, spin-polarised): 43 s on 4 vCPUs (Intel Xeon).", "Our DFT code, r²SCAN single point (20 atoms, 144 k-points): 13 s on 16 vCPUs (Intel Xeon).", "Our DFT code, r²SCAN relaxation (20 atoms, 36 k-points, 7 steps): 5 s on 16 vCPUs (AMD EPYC).", "Our DFT code, r²SCAN single point with band energies (20 atoms, 36 k-points, bands at 78 k-points): 8 s on 16 vCPUs (Intel Xeon).", "Our DFT code, r²SCAN single point with band energies (20 atoms, 36 k-points, bands at 5 k-points): 14 s on 4 vCPUs (Intel Xeon).", "Together these used 11 vCPU-minutes."]}}